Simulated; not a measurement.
{"formula": "KCe(SO4)2", "space_group": "P-1", "property": "effective masses", "method": {"name": "r²SCAN+U without spin–orbit coupling or phonons, as the bare bands' conductivity masses, averaged over each edge's carriers at 300 K", "program": "The DFT code and BoltzTraP2 26.3.1"}, "notes": ["A carrier's mass is the harmonic mean over directions.", "The distance to the next band is the least at one k-point, among the states within 0.1 eV of the edge.", "A density-of-states mass is that of one band with both spins which would hold as many carriers.", "The moments are held in their order, which a real crystal may have lost at 300 K. Another order, even of nearly the same energy, can halve or double a heavy mass.", "Values are capped at 50 mₑ. A heavier mass is only rough, and the interpolation's noise can make it far too light.", "These masses can depend strongly on the U, and with the same U two codes differed by a quarter in one of our tests. Real carriers in such a crystal may hop as small polarons, which are left out.", "Coordinates of k are in the reciprocal axes of the conventional cell.", "The remaining notes are on the crystal's structure and ground state.", "In our tests on UO₂, CeO₂ and CeF₃, the gap in r²SCAN+U was about 1 to 3 eV too narrow (against the measured gaps in Chen and Kaltsoyannis, J. Phys. Chem. C 126, 11426, 2022; Lukens et al., Chemical Science, 2023; and Itoh et al., Journal of Luminescence, 2009).", "r²SCAN+U can choose the wrong magnetic order, or give one to a crystal that really has none."], "caution": "Some of these results are doubtful; see the notes after them.", "structure": {"cell": {"a": 5.462, "b": 7.002, "c": 8.429, "alpha": 86.26, "beta": 88.5, "gamma": 88.48}, "sites": [["K", "2i", 0.2533, 0.1524, 0.3166], ["Ce", "2i", 0.182, 0.3184, 0.8001], ["S", "2i", 0.2598, 0.6735, 0.432], ["S", "2i", 0.2765, 0.8052, 0.9544], ["O", "2i", 0.0396, 0.8045, 0.4251], ["O", "2i", 0.1118, 0.6468, 0.9194], ["O", "2i", 0.1715, 0.8866, 0.0992], ["O", "2i", 0.2276, 0.5377, 0.3066], ["O", "2i", 0.2737, 0.5773, 0.5916], ["O", "2i", 0.2865, 0.9503, 0.8205], ["O", "2i", 0.4732, 0.2751, 0.0169], ["O", "2i", 0.4832, 0.7853, 0.3967]], "relaxed_in": "r²SCAN+U (U = 1 eV on Ce)", "starting_structure": "a calculated one from the Materials Project"}, "values": {"electron_mass_mₑ": "over 50", "electron_masses_by_direction_mₑ": {"at 16° from [10−1]": "over 50", "at 8° from [1−10]": "over 50", "at 28° from [111]": "over 50"}, "electron_density_of_states_mass_mₑ": 32, "effective_density_of_conduction_states_at_300_K_per_cm3": 4.5e+21, "conduction_bottom_at": "zone-boundary point k = (0, 0.5, 0)", "distance_to_the_next_conduction_band_of_its_spin_eV": 0.0, "distance_to_the_conduction_bottom_of_the_other_spin_eV": 0.88, "hole_mass_mₑ": "over 50", "hole_masses_by_direction_mₑ": {"at 5° from [10−1]": "over 50", "at 17° from the normal to the ac plane": "over 50", "at 28° from [111]": "over 50"}, "hole_density_of_states_mass_mₑ": 28, "effective_density_of_valence_states_at_300_K_per_cm3": 3.7e+21, "valence_top_at": "zone-boundary point k = (0.5, 0, 0)", "distance_to_the_next_valence_band_of_its_spin_eV": 0.0, "distance_to_the_valence_top_of_the_other_spin_eV": 2.03}, "ground_state": {"method": "r²SCAN+U", "program": "dft", "energy_above_hull_meV_per_atom": 0, "magnetic_order": "ferromagnetic", "kind_of_order_is_decided_in_this_method": false}, "notes_on_the_results": {"notes": ["The conduction band comes within 0.02 eV of its bottom at the zone-boundary point k = (0.5, 0.5, 0) too.", "Electrons, whose edge lies at the zone-boundary point k = (0, 0.5, 0): 310 mₑ at 16° from [10−1], 390 at 8° from [1−10] and 780 at 28° from [111], with a harmonic mean of 420. Their band comes within 0.02 eV of that edge at the zone-boundary point k = (0.5, 0.5, 0), where the gap counts as direct. Their density-of-states mass, that of one band with both spins which would hold as many carriers as all their valleys do, is 31.7 mₑ. At the edge's own wavevector, the next band of its spin lies 0.03 eV higher. Among the states within 0.1 eV of the edge, that vertical distance falls to zero. The other spin's edge lies about 0.88 eV higher.", "The valence band comes within 0.02 eV of its top at the zone-boundary point k = (0.5, 0.5, 0) too.", "Holes, whose edge lies at the zone-boundary point k = (0.5, 0, 0): 160 mₑ at 5° from [10−1], 1100 at 17° from the normal to the ac plane and 4900 at 28° from [111], with a harmonic mean of 410. Their band comes within 0.02 eV of that edge at the zone-boundary point k = (0.5, 0.5, 0), where the gap counts as direct. Their density-of-states mass, that of one band with both spins which would hold as many carriers as all their valleys do, is 27.7 mₑ. At the edge's own wavevector, the next band of its spin lies 0.02 eV lower. Among the states within 0.1 eV of the edge, that vertical distance falls to zero. The other spin's edge lies about 2.03 eV lower.", "HSE06 puts a band edge in another valley, so the masses may differ from these.", "The gap of these bands, 2.03 eV, is well under HSE06's, 4.81, so their edges may be other states than the real ones, or have other shapes.", "The conduction band may be cerium's 4f, which r²SCAN misplaces.", "A check of the slopes at some points suggests that the interpolation makes the holes about 9% too heavy.", "The remaining notes are on the crystal's structure and ground state.", "The magnetic order is undecided, since the lowest states are too close to rank with confidence."], "on_the_method": {"known_error": "We have no test on magnets or on bands as narrow as its electrons' and holes', whose masses depend strongly on the functional and the U, and whose real carriers often hop as small polarons."}}, "run_times": {"this_property": ["r²SCAN+U single point with band energies, 5 runs (24 atoms, 120 k-points, spin-polarised): from 1.8 min (bands at 2 k-points) to 4.2 min (bands at 320 k-points) on 16 vCPUs (Intel Xeon), summing to 15 min.", "BoltzTraP2, band interpolation and Boltzmann transport (24 atoms, 8 bands, 82 irreducible k-points): 5 s on 4 vCPUs (AMD EPYC).", "Together these used 3.9 vCPU-hours."]}}